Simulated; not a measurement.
{"formula": "GaAlSb2", "space_group": "P-4m2", "property": "a dopant's or impurity's charge states, levels and formation energy", "of": {"defect": "Rh on Ga's site"}, "series": ["Guests on Ga's site in GaAlSb2 (P-4m2)", "Rh on Ga's site in different crystals"], "results": {"r²SCAN+rVV10": {"method": {"name": "r²SCAN+rVV10 supercell at one k-point, searched from several starting structures in PBEsol, corrected for its size, and set against HSE06's band edges, with the energies of the states that are stable or nearly so from a larger supercell of 96 atoms at four k-points", "program": "VASP 6.6.1 for the supercells and the alignment of the band edges, and our DFT code for the host's permittivities, gap in HSE06 and competing phases, with our own scripts for the search, the relaxations and the size correction", "known_error": "As it's run here, against 33 measured levels of 4d and 5d metals on a site (21 in Si or Ge), this method was 0.18 eV off on average, or 14% of the gap (35% at worst), and mostly too high, where guessing mid-gap is 26% off. Any that it didn't find in the gap (5) count as at its edge. That passed our mark. The tests of the method as it's run here weren't blind: the calculation, and our rules for which values count, were refined after results on those cases had been seen, though nothing was fitted to them. Formation energies were checked only for 8 interstitial 3d metals in Si, and were 0.43 eV (16%) from measured ones on average, and mostly too low.", "formation_energies": "They are VASP's, all raised by 0.06 eV, which is our DFT code's difference from it on single points at a charge of 0, each with its own elements. That is because VASP's PAW files here are lighter."}, "values": {"host_band_gap_in_HSE06_eV": 1.09, "stable_charges": [1, 0, -1], "transition_levels": [{"charges": "+1/0", "above_valence_band_eV": 0.37, "below_conduction_band_eV": 0.72}, {"charges": "0/-1", "above_valence_band_eV": 0.62, "below_conduction_band_eV": 0.47}], "formation_energy_with_fermi_level_at_valence_band_top_eV": {"+2": 2.93, "+1": 2.74, "0": 3.11, "-1": 3.73, "-2": 4.92, "-3": 6.57}, "formation_energy_with_fermi_level_in_mid_gap_eV": 3.11, "growth_for_these_energies": {"favours_the_defect": "most", "chemical_potentials_from_elements_at_0_K_eV": {"Rh": -1.83, "Ga": -0.41}, "in_equilibrium_with": ["elemental Sb", "solid GaSb from the Materials Project", "solid AlSb from the Materials Project", "solid RhAl from the Materials Project"]}, "unpaired_electrons": {"+1": 1, "0": null, "-1": null}, "capture_of_a_carrier": {"check_of_the_relaxation_energy": {"method": "r²SCAN+rVV10 in VASP, on its own structures, corrected for each cell's size", "in_the_first_supercell_at_one_k_point_eV": 0.27, "in_96_atoms_with_four_k_points_eV": 0.13, "note": "If the defect's level is nearly degenerate, those four can hide a real Jahn–Teller distortion, and that cell's value may itself be too low."}, "doubt": "In r²SCAN+rVV10 a larger supercell with four k-points makes the relaxation energy 52% lower. If the defect's level is nearly degenerate, those four can hide a real Jahn–Teller distortion, and that cell's value may itself be too low. Neither cell's value is known to be right. This capture's own is the first cell's, so it and the distance, Huang–Rhys factor, barrier and emission that go with it can't be trusted. The zero-phonon line doesn't depend on it.", "charge_before": 1, "captures": "electron", "zero_phonon_line_eV": 0.72, "relaxation_energy_eV": 0.27, "mean_phonon_energy_meV": 14, "huang_rhys_factor": null, "classical_barrier_to_nonradiative_capture_eV": null, "emission_peak_if_radiative_eV": null, "emission_width_at_300_K_eV": null}}, "bader_charges": {"method": "Bader's partition of r²SCAN+rVV10's density in our DFT code, on VASP's structures and spins, in units of e. They are usually much smaller than formal charges.", "by_the_cell's_charge": {"+1": {"guest": -0.41, "atom_that_it_replaces": 0.4, "nearest_neighbours": [{"element": "Sb", "count": 4, "mean_charge": -0.81, "in_the_perfect_crystal": -1.12}]}, "0": {"guest": -0.44, "atom_that_it_replaces": 0.4, "nearest_neighbours": [{"element": "Sb", "count": 4, "mean_charge": -0.87, "in_the_perfect_crystal": -1.12}]}, "−1": {"guest": -0.37, "atom_that_it_replaces": 0.4, "nearest_neighbours": [{"element": "Sb", "count": 4, "mean_charge": -0.99, "in_the_perfect_crystal": -1.12}]}}}, "second_code": {"method": "Our DFT code repeated the stable states in r²SCAN+rVV10 as single points on VASP's structures and spins, with its own PAW files and its own energies of the elements. It then searched each for a lower electronic state, with the spin free and the atoms held. The structures, the band edges, any change in a larger supercell and any hydrogen-like estimate are taken from the first calculation, so those aren't checked.", "levels_above_valence_band": {"(+1/0)": {"VASP_eV": 0.37, "dft_eV": 0.38, "difference_as_percent_of_the_gap": 1.3}, "(0/−1)": {"VASP_eV": 0.62, "dft_eV": 0.61, "difference_as_percent_of_the_gap": -1.6}}, "formation_energy_from_the_elements_in_mid_gap": {"VASP_eV": 1.64, "dft_eV": 1.7, "difference_as_percent": 3.5}, "search_by_charge": {"+1": "It found no state more than 0.05 eV lower.", "0": "It found no state more than 0.05 eV lower.", "−1": "It found no state more than 0.05 eV lower."}}, "g0w0": {"method": "Our DFT code ran G₀W₀ from r²SCAN, without spin–orbit coupling, on the host's own cell, with a k-mesh of 5×5×3, and on the defect's closed shells, with the supercell's 48 sites and one k-point. A closed shell's quasiparticle gives the level with the atoms held, and our own code corrects that for the cell's size, taking its charge as a point. VASP's energy of the relaxation that follows is added where an electron leaves, and subtracted where one arrives. A level that takes several electrons at once is the mean of its steps. These levels weren't converged in the cell's size or checked against measurements, and a d or f level can depend strongly on the functional from which G₀W₀ starts.", "host's_gap_eV": 1.2, "levels": {"(+1/0)": {"r²SCAN+rVV10's_level_as_percent_of_HSE06's_gap": 34, "G₀W₀'s_level_above_its_valence_band_eV": 0.38, "as_percent_of_its_gap": 32, "steps": [{"from_charge": 0, "to_charge": 1, "G₀W₀'s_level_with_the_atoms_held_eV": 0.14, "r²SCAN+rVV10's_relaxation_energy_eV": 0.14, "change_in_a_larger_supercell_eV": 0.1}]}}}}, "HSE06": {"method": {"name": "HSE06 supercell at one k-point, with the atoms relaxed from where r²SCAN+rVV10 left them after a search in PBEsol, and corrected for its size, with r²SCAN+rVV10's changes of energy in a larger supercell of 96 atoms at four k-points", "program": "Our DFT code, after the semilocal runs in VASP 6.6.1, with our own scripts for the search, the relaxations and the size correction", "known_error": "As it's run here, against 33 measured levels of 4d and 5d metals on a site (21 in Si or Ge), this method was 0.12 eV off on average, or 10% of the gap (32% at worst), and mostly too high, where guessing mid-gap is 26% off. Any that it didn't find in the gap (6) count as at its edge. That passed our mark. The tests of the method as it's run here weren't blind: the calculation, and our rules for which values count, were refined after results on those cases had been seen, though nothing was fitted to them."}, "values": {"host_band_gap_eV": 1.09, "stable_charges": [1, 0, -1], "transition_levels": [{"charges": "+1/0", "above_valence_band_eV": 0.22, "below_conduction_band_eV": 0.88}, {"charges": "0/-1", "above_valence_band_eV": 0.47, "below_conduction_band_eV": 0.62}], "capture_of_a_carrier": {"check_of_the_relaxation_energy": {"method": "r²SCAN+rVV10 in VASP, on its own structures, corrected for each cell's size", "in_the_first_supercell_at_one_k_point_eV": 0.27, "in_96_atoms_with_four_k_points_eV": 0.13, "note": "If the defect's level is nearly degenerate, those four can hide a real Jahn–Teller distortion, and that cell's value may itself be too low."}, "doubt": "In r²SCAN+rVV10 a larger supercell with four k-points makes the relaxation energy 52% lower. If the defect's level is nearly degenerate, those four can hide a real Jahn–Teller distortion, and that cell's value may itself be too low. Neither cell's value is known to be right. This capture's own is the first cell's, so it and the distance, Huang–Rhys factor, barrier and emission that go with it can't be trusted. The zero-phonon line doesn't depend on it.", "charge_before": 1, "captures": "electron", "zero_phonon_line_eV": 0.88, "relaxation_energy_eV": 0.28, "mean_phonon_energy_meV": 14, "huang_rhys_factor": null, "classical_barrier_to_nonradiative_capture_eV": null, "emission_peak_if_radiative_eV": null, "emission_width_at_300_K_eV": null}}}, "DD-RSH-CAM": {"method": {"name": "DD-RSH-CAM supercell at one k-point, with the atoms relaxed from where r²SCAN+rVV10 left them after a search in PBEsol, and corrected for its size, with r²SCAN+rVV10's changes of energy in a larger supercell of 96 atoms at four k-points", "program": "Our DFT code, after the semilocal runs in VASP 6.6.1, with our own scripts for the search, the relaxations and the size correction", "known_error": "As it's run here, against 31 measured levels of 4d and 5d metals on a site (21 in Si or Ge), this method was 0.17 eV off on average, or 13% of the gap (32% at worst), and mostly too high, where guessing mid-gap is 25% off. Any that it didn't find in the gap (6) count as at its edge. That passed our mark. It gave no value for 2 more. The tests of the method as it's run here weren't blind: the calculation, and our rules for which values count, were refined after results on those cases had been seen, though nothing was fitted to them."}, "values": {"host_band_gap_eV": 1.16, "stable_charges": [1, 0, -1, -2], "transition_levels": [{"charges": "+1/0", "above_valence_band_eV": 0.23, "below_conduction_band_eV": 0.93}, {"charges": "0/-1", "above_valence_band_eV": 0.35, "below_conduction_band_eV": 0.81}, {"charges": "-1/-2", "above_valence_band_eV": 1.14, "below_conduction_band_eV": 0.02}], "capture_of_a_carrier": {"check_of_the_relaxation_energy": {"method": "r²SCAN+rVV10 in VASP, on its own structures, corrected for each cell's size", "in_the_first_supercell_at_one_k_point_eV": 0.27, "in_96_atoms_with_four_k_points_eV": 0.13, "note": "If the defect's level is nearly degenerate, those four can hide a real Jahn–Teller distortion, and that cell's value may itself be too low."}, "doubt": "In r²SCAN+rVV10 a larger supercell with four k-points makes the relaxation energy 52% lower. If the defect's level is nearly degenerate, those four can hide a real Jahn–Teller distortion, and that cell's value may itself be too low. Neither cell's value is known to be right. This capture's own is the first cell's, so it and the distance, Huang–Rhys factor, barrier and emission that go with it can't be trusted. The zero-phonon line doesn't depend on it.", "charge_before": 1, "captures": "electron", "zero_phonon_line_eV": 0.93, "relaxation_energy_eV": 0.28, "mean_phonon_energy_meV": 13, "huang_rhys_factor": null, "classical_barrier_to_nonradiative_capture_eV": null, "emission_peak_if_radiative_eV": null, "emission_width_at_300_K_eV": null}}}}, "agreement": "The functionals r²SCAN+rVV10, HSE06 and DD-RSH-CAM agree that this defect can turn positive (a donor level) or negative (an acceptor level), but not on its charges: in r²SCAN+rVV10 and HSE06 it is stable at a charge of +1, 0 and −1; in DD-RSH-CAM at +1, 0, −1 and −2. A level counts here however deep it is, and needn't dope the crystal. Of the levels that can be compared, (0/−1) differs most: r²SCAN+rVV10, HSE06 and DD-RSH-CAM put it 57%, 43% and 30% of the way up their gaps, and differ by 27% of the gap. These results aren't independent: the hybrids start from r²SCAN+rVV10's structures and spins, or from each other's, and try no other charge, and r²SCAN+rVV10 takes HSE06's band edges.", "formation_energy_from_the_elements_in_mid_gap": {"about": "The guest comes from its element at 0 K, and any atom that it replaces returns to its own, so no compound limits their chemical potentials. The Fermi level is in the middle of HSE06's gap, and each method has its own lowest charge there. The elements have r²SCAN's structures and magnetic orders in each method, but for weak moments and moves worth under 0.05 eV, and any change that r²SCAN found in a larger supercell is added in each. Unless it's noted otherwise, the r²SCAN and rev-vdW-DF2 values are VASP's, shifted by our DFT code's difference from it on single points in r²SCAN. The HSE06 value comes from the same code and supercells as its levels, with no dispersion forces. The rev-vdW-DF2 value comes from single points in VASP on r²SCAN's structures and spins, at each charge within 0.5 eV of the lowest in r²SCAN. HSE06's and rev-vdW-DF2's formation energies haven't been checked against measurements. The charge in mid-gap is 0 in r²SCAN+rVV10, −1 in HSE06, 0 in rev-vdW-DF2. HSE06's value rests on elemental Rh, and a hybrid is poorly suited to a metal with partly filled d bands.", "r²SCAN+rVV10": {"program": "VASP, shifted towards our DFT code", "charge": 0, "energy_eV": 1.7}, "HSE06": {"program": "our DFT code", "charge": -1, "energy_eV": 1.34, "by_charge_with_fermi_level_at_valence_band_top_eV": {"+1": 1.2, "0": 1.42, "−1": 1.89}}, "rev-vdW-DF2": {"program": "VASP, shifted towards our DFT code", "charge": 0, "energy_eV": 1.49}, "agreement": {"on_the_sign": "they agree", "spread_eV": 0.36, "spread_as_percent_of_the_mean_size": 24}}, "explaining_quantities": {"about": "These are for the first supercell, and the charges that came out stable, except those whose energy is only an estimate. Each functional relaxes from the last one's structure, and stops once it's predicted to gain under 8 meV more (16 in r²SCAN, after its first step), so distances may be a few hundredths of an Å off its own minimum, or still the last one's. One k-point can split bonds that should be equal, by as much as 6% for a soft centre in a narrow gap, and so a splitting of that size doesn't show a real distortion. A guest's move off its site may be false too. Orbitals are Kohn–Sham ones at the supercell's one k-point, which misses the band edges, and count from that functional's own valence-band top with no correction for the cell's charge, so they aren't transition levels. The nearest atoms needn't all be bonded.", "host_band_edges_on_r²SCAN+rVV10's_structure_with_the_mean_potentials_aligned": {"r²SCAN+rVV10": {"valence_band_top_eV": 0.0, "conduction_band_bottom_eV": 0.73}, "HSE06": {"valence_band_top_eV": -0.23, "conduction_band_bottom_eV": 0.86}}, "host_static_permittivity_in_r²SCAN_principal_values": [13.6, 13.6, 13.6], "r²SCAN+rVV10": {"moments_and_shares": "within VASP's atomic spheres", "nearest_atoms_of_the_replaced_atom_Å": {"Sb": [2.65, 2.65, 2.65, 2.65]}, "by_charge": {"+1": {"nearest_atoms_Å": {"Sb": [2.55, 2.56, 2.57, 2.57]}, "guest_off_its_site_Å": 0.1, "largest_move_of_a_host_atom_Å": 0.2, "the_cell's_moment_μB": 1, "moment_on_the_guest_μB": 0.36, "highest_filled_orbital": {"eV": -0.02, "percent_on_the_guest": 37}, "lowest_empty_orbital": {"eV": 0.27, "percent_on_the_guest": 43}}, "0": {"is_settled": false, "nearest_atoms_Å": {"Sb": [2.54, 2.55, 2.56, 2.57]}, "guest_off_its_site_Å": 0.23, "largest_move_of_a_host_atom_Å": 0.26, "the_cell's_moment_μB": 0, "highest_filled_orbital": {"eV": 0.02, "percent_on_the_guest": 44}, "lowest_empty_orbital": {"eV": 0.62, "percent_on_the_guest": 45}}, "-1": {"is_settled": false, "nearest_atoms_Å": {"Sb": [2.58, 2.58, 2.58, 2.58]}, "guest_off_its_site_Å": 0.05, "largest_move_of_a_host_atom_Å": 0.11, "the_cell's_moment_μB": 3, "moment_on_the_guest_μB": 1.18, "highest_filled_orbital": {"eV": 0.43, "percent_on_the_guest": 33}, "lowest_empty_orbital": {"eV": 0.79, "percent_on_the_guest": 54}}}}, "HSE06": {"moments_and_shares": "Hirshfeld's and Voronoi's, in our DFT code", "nearest_atoms_of_the_replaced_atom_Å": {"Sb": [2.65, 2.65, 2.66, 2.66]}, "by_charge": {"+1": {"nearest_atoms_Å": {"Sb": [2.55, 2.56, 2.57, 2.57]}, "guest_off_its_site_Å": 0.1, "largest_move_of_a_host_atom_Å": 0.21, "the_cell's_moment_μB": 1, "moment_on_the_guest_μB": 0.41, "highest_filled_orbital": {"eV": -0.13, "percent_on_the_guest": 19}, "lowest_empty_orbital": {"eV": 0.58, "percent_on_the_guest": 28}}, "0": {"nearest_atoms_Å": {"Sb": [2.54, 2.54, 2.56, 2.56]}, "guest_off_its_site_Å": 0.27, "largest_move_of_a_host_atom_Å": 0.27, "the_cell's_moment_μB": 0, "highest_filled_orbital": {"eV": -0.13, "percent_on_the_guest": 22}, "lowest_empty_orbital": {"eV": 0.96, "percent_on_the_guest": 29}}, "-1": {"nearest_atoms_Å": {"Sb": [2.59, 2.59, 2.59, 2.59]}, "guest_off_its_site_Å": 0.04, "largest_move_of_a_host_atom_Å": 0.1, "the_cell's_moment_μB": 3, "moment_on_the_guest_μB": 1.4, "highest_filled_orbital": {"eV": 0.32, "percent_on_the_guest": 17}, "lowest_empty_orbital": {"eV": 1.2, "percent_on_the_guest": 35}}}}, "DD-RSH-CAM": {"moments_and_shares": "Hirshfeld's and Voronoi's, in our DFT code", "nearest_atoms_of_the_replaced_atom_Å": {"Sb": [2.66, 2.66, 2.66, 2.66]}, "by_charge": {"+1": {"nearest_atoms_Å": {"Sb": [2.54, 2.55, 2.56, 2.56]}, "guest_off_its_site_Å": 0.1, "largest_move_of_a_host_atom_Å": 0.22, "the_cell's_moment_μB": 1, "moment_on_the_guest_μB": 0.54, "highest_filled_orbital": {"eV": -0.14, "percent_on_the_guest": 16}, "lowest_empty_orbital": {"eV": 0.59, "percent_on_the_guest": 25}}, "0": {"nearest_atoms_Å": {"Sb": [2.53, 2.53, 2.54, 2.55]}, "guest_off_its_site_Å": 0.28, "largest_move_of_a_host_atom_Å": 0.29, "the_cell's_moment_μB": 0, "highest_filled_orbital": {"eV": -0.17, "percent_on_the_guest": 18}, "lowest_empty_orbital": {"eV": 1.02, "percent_on_the_guest": 28}}, "-1": {"nearest_atoms_Å": {"Sb": [2.6, 2.6, 2.6, 2.6]}, "guest_off_its_site_Å": 0.04, "largest_move_of_a_host_atom_Å": 0.1, "the_cell's_moment_μB": 3, "moment_on_the_guest_μB": 1.58, "highest_filled_orbital": {"eV": 0.26, "percent_on_the_guest": 12}, "lowest_empty_orbital": {"eV": 1.33, "percent_on_the_guest": 36}}, "-2": {"nearest_atoms_Å": {"Sb": [2.57, 2.57, 2.59, 2.6]}, "guest_off_its_site_Å": 0.21, "largest_move_of_a_host_atom_Å": 0.19, "the_cell's_moment_μB": 2, "moment_on_the_guest_μB": 1.24, "highest_filled_orbital": {"eV": 0.44, "percent_on_the_guest": 16}, "lowest_empty_orbital": {"eV": 1.7, "percent_on_the_guest": 29}}}}}, "structure": {"host": {"relaxed_in": "r²SCAN+rVV10", "relaxed_by": "our DFT code", "cell": {"a": 4.338, "c": 6.129}, "sites": [["Ga", "1a", 0, 0, 0], ["Al", "1c", 0.5, 0.5, 0.5], ["Sb", "2g", 0, 0.5, 0.2487]], "starting_structure": "an ordered model of a disordered alloy, made by putting other elements into a structure from the Materials Project or the Crystallography Open Database and relaxing it with the learned potential PET-OMat"}, "defect_in_r²SCAN+rVV10": {"supercell_vectors_Å": [[-4.338, -8.677, -6.129], [4.338, -8.677, 6.129], [-8.677, 4.338, 6.129]], "the_16_nearest_atoms_from_the_guest_by_charge_Å": {"+1": [["Sb", 2.07, 0.01, -1.49], ["Sb", -2.0, 0.02, -1.6], ["Sb", 0.12, 2.11, 1.46], ["Sb", 0.13, -2.11, 1.46], ["Ga", -4.22, 0.02, -0.05], ["Al", -2.08, -2.15, 2.99], ["Al", -2.09, 2.16, 3.0], ["Ga", 0.06, -4.31, -0.1], ["Ga", 0.1, 4.32, -0.09], ["Ga", 4.34, -0.01, -0.05], ["Al", -2.09, -2.17, -3.16], ["Al", 2.28, 2.17, 3.03], ["Al", 2.27, -2.17, 3.04], ["Al", -2.09, 2.19, -3.16], ["Al", 2.19, -2.16, -3.12], ["Al", 2.2, 2.17, -3.12]], "0, not settled": [["Sb", 2.3, 0.02, -1.08], ["Sb", -2.31, 0.01, -1.08], ["Sb", -0.03, 2.0, 1.6], ["Sb", -0.01, -2.01, 1.6], ["Al", 2.15, -2.1, -2.73], ["Al", 2.18, 2.14, -2.74], ["Al", -2.19, -2.11, -2.77], ["Al", -2.18, 2.14, -2.76], ["Ga", 0.02, -4.31, 0.19], ["Ga", -0.06, 4.32, 0.21], ["Al", 2.13, 2.13, 3.21], ["Al", 2.13, -2.13, 3.22], ["Al", -2.16, -2.12, 3.23], ["Al", -2.16, 2.13, 3.22], ["Ga", -4.54, 0.02, 0.26], ["Ga", 4.55, -0.01, 0.23]], "-1, not settled": [["Sb", -2.09, -0.01, -1.51], ["Sb", 2.08, 0.0, -1.52], ["Sb", -0.01, 2.14, 1.45], ["Sb", -0.01, -2.14, 1.44], ["Al", 2.13, -2.19, 3.0], ["Al", 2.13, 2.19, 3.01], ["Al", -2.16, -2.18, 3.01], ["Ga", 4.3, 0.0, -0.07], ["Al", -2.16, 2.18, 3.01], ["Ga", -4.31, 0.0, -0.08], ["Ga", -0.02, 4.33, -0.03], ["Ga", -0.01, -4.33, -0.03], ["Al", 2.16, 2.14, -3.09], ["Al", 2.16, -2.15, -3.09], ["Al", -2.18, 2.14, -3.09], ["Al", -2.18, -2.15, -3.09]]}}}, "notes": {"on all the methods": ["Charges from +2 to −4 were calculated, in a supercell of 48 atoms whose images lie 11.5 Å apart. There, at one mean-value k-point, away from Γ, VASP relaxed 67 defect structures with PBEsol, and then, with r²SCAN+rVV10, the best at each charge that the defect held. A relaxation stops, often at its first step in the second functional, once it is predicted to gain under 4 meV more in the first or 8 meV in the second (16 after its first step), and that gain is counted. One that runs out of steps may have up to 50 meV left. The size correction (after Kumagai and Oba) uses a static permittivity of 13.6. Of the structures in PBEsol, 36 began from random distortions, at charges of +2, +1, 0, −1 and −2. Where PBEsol left other forms near the best there, the lowest few were relaxed in r²SCAN+rVV10 too. That stage found no clearly lower state that is counted. Since the first supercell's size can decide between close structures, four more of them, at charges of +1, 0, −1 and −2, were relaxed in r²SCAN+rVV10 in a larger one too. No clearly lower state came of that. At the end the best structure was also tried with the net moment that a hybrid had found in a first pass: 3 μB at −1. That one was relaxed in r²SCAN+rVV10 in the first supercell and, if it was sound there, in the larger one, which decides. That lowered r²SCAN+rVV10's own state by 0.09 eV at −1. No such find was supplied at other charges, whose changes in the larger supercell stay as they were.", "An electron that might trap itself beside it wasn't sought.", "Only the nearest neighbours are listed, so longer bonds may be left out.", "Every value leaves out spin–orbit coupling, which in r²SCAN+rVV10 narrows the host's gap by 0.21 eV (28%).", "The host was relaxed with its symmetry kept. On a coarser k-mesh that both codes took, VASP's gap with the supercell's PAW files differs from our DFT code's in HSE06 by +0.032 eV (+2.9%), and in DD-RSH-CAM by +0.132 eV (+11.2%). The conduction-band bottom is set by our DFT code's gap, so depths below it from VASP's cells would change by as much against VASP's own.", "DD-RSH-CAM's share of exact exchange comes from the electronic permittivity in r²SCAN, and wasn't made self-consistent. Fitted to the screening in the random-phase approximation on r²SCAN's bands, its inverse range is 1.15 Å⁻¹.", "The search can still miss a lower structure. In 91 settled defects of a random sample, twelve further random starting structures at each charge that they held lowered the least energy at some Fermi level by over 0.1 eV in 11, in r²SCAN's first supercell. The median of those falls was 0.4 eV (17% of the gap), and the largest 1.9 eV. Counting unstable charges too, 27 of 424 states fell by over 0.1 eV. This record's values include no such further random structures.", "To scale any error here, 0.1 eV is 9.1% of this crystal's gap in HSE06. The tests and other runs of ours that the methods' notes cite mostly used earlier builds of the programs."], "on r²SCAN+rVV10": ["Aligned by the mean electrostatic potential, HSE06's valence-band top lies 0.23 eV below r²SCAN+rVV10's, and its conduction-band bottom 0.13 eV above r²SCAN+rVV10's, whose gap is 0.73 eV with the supercell's settings. Unless it is said below, a deep level stays put while those edges move, so its depth changes by that edge's shift.", "With r²SCAN+rVV10, VASP also relaxed the states that are stable or nearly so in a larger supercell, of 96 atoms whose images lie 15.0 Å apart, and corrected them likewise. That changed their energies by +0.16 eV at +1, +0.26 eV at 0, +0.05 eV at −1 and +0.04 eV at −2. In that cell they and the perfect crystal were last relaxed with four k-points in place of one, which by itself changed their energies by up to 0.15 eV. The results include those changes, while the structures and the relaxation that follows a capture are the first cell's. Any other charge takes the change of the nearest one that was repeated. Counting from the valence-band top, the first cell alone gave (+1/0) at 0.27 eV; (0/−1) at 0.84 eV. A still larger cell might move (0/−1) and the formation energy by up to as much again, either way.", "Where one more hole or electron leaves the structure and the other spins much as they were, the number of such carriers that are taken to move with their band edge grows by at most one, and beyond the stable charges it doesn't fall. ", "At a charge of 0, it has 4 Sb at 2.54 to 2.57 Å, where Ga had 4 Sb at 2.65 Å. At a charge of −1, with three unpaired electrons and 62% of the atoms' spin on one Rh, it has 4 Sb at 2.58 Å, where Ga had 4 Sb at 2.65 Å. At a charge of +1, with one unpaired electron and 57% of the atoms' spin on one Rh, it has 4 Sb at 2.56 Å, where Ga had 4 Sb at 2.65 Å.", "These energies put the crystal 4 meV per atom above its competing phases of other formulas, which is within the functional's error, so it is taken as level with them, which narrows the chemical potentials' range or fixes them.", "At a charge of +1 the defect can capture an electron from the conduction-band bottom, which frees 0.72 eV. The atoms then move, by 7.3 amu^½ Å in mass-weighted distance, and give 0.27 eV to phonons. By the forces that set off that motion, the phonons' mean energy is 14 meV. Any error in HSE06's gap passes into these energies. This isn't the light of a transition within Rh's own d or f shells, which wasn't calculated. In our tests of an earlier version of this method in GaN, emission peaks were 0.15 to 0.9 eV too low, or 4 to 26% of its gap. In r²SCAN+rVV10 a larger supercell with four k-points makes the relaxation energy 52% lower. If the defect's level is nearly degenerate, those four can hide a real Jahn–Teller distortion, and that cell's value may itself be too low. Neither cell's value is known to be right. This capture's own is the first cell's, so it and the distance, Huang–Rhys factor, barrier and emission that go with it can't be trusted. The zero-phonon line doesn't depend on it.", "Where Rh has a partly filled d or f shell, its levels are less sure, since r²SCAN misplaces such a shell. The spin isn't settled, since in the first supercell, with two unpaired electrons the charge of 0 lies only about 0.03 eV higher than with none; and with one unpaired electron the charge of −1 lies only about 0.01 eV higher than with three. No sure result came of the search for a distortion that traps a hole at a charge of 0, so a lower state at a charge of +1 may have been missed.", "These further numbers aren't settled. At a charge of +1 the search for a trapped hole found one that is bound by 0.10 eV, but its level reached the gap's other edge, where this method can't follow it. The distortion that traps the hole costs 0.25 eV, so that its light would peak at 0.75 eV.", "With the Fermi level at the valence-band top, the formation energy is 8.72 eV at a charge of −4. By these runs that charge is never stable, and in a larger cell the defect may not keep it.", "At a charge of +2, where it isn't stable, the last carriers may be the band's own, which only so small a cell holds near the defect.", "The chemical potentials rest on energies at 0 K in r²SCAN+rVV10, by our DFT code, of the elements, the host and any competing phases, each relaxed within its symmetry and searched for lower magnetic states in small cells. Those phases were picked from lists of known and predicted crystals by earlier calculations and learned potentials' estimates, so one may have been missed. Unmeasured cells that seem to be only the host with a little of the guest weren't counted."], "on HSE06": ["Our DFT code then relaxed the perfect cell and ten of the defect's structures in HSE06, on the same lattice but without dispersion forces. The perfect cell's atoms moved by up to 0.01 Å, which gained 0.00 eV, and the defect's structures were given the same moves beforehand. The valence-band top and the gap of 1.09 eV are HSE06's by our DFT code for the crystal's own cell, whose atoms were relaxed likewise, but on a k-mesh and with its symmetry kept. That hardly changed the gap.", "At each structure's end our DFT code searched for a lower electronic state, with the net spin free. The atoms were held in that search, so it can miss a state that is lower only once they have moved. For the states that count it found none more than 0.03 eV lower.", "With r²SCAN+rVV10, VASP also relaxed the states that are stable or nearly so in a larger supercell, of 96 atoms whose images lie 15.0 Å apart, and corrected them likewise. That changed their energies by +0.16 eV at +1, +0.26 eV at 0, +0.05 eV at −1 and +0.04 eV at −2. In that cell they and the perfect crystal were last relaxed with four k-points in place of one, which by itself changed their energies by up to 0.15 eV. HSE06 wasn't run in that cell, and its energies at those charges are given the same changes. A still larger cell might move a level by up to as much again, either way. Any other charge takes the change of the nearest one that was repeated.", "As the Fermi level rises through the gap, the defect's charge goes from +1 to 0, then −1. (+1/0) lies 0.22 eV above the valence-band top and 0.88 eV below the conduction-band bottom. (0/−1) lies 0.47 eV above the valence-band top and 0.62 eV below the conduction-band bottom.", "Counting from the valence-band top, the study from r²SCAN+rVV10's energies, in the same gap, has (+1/0) at 0.37 eV; (0/−1) at 0.63 eV.", "At a charge of 0, it has 4 Sb at 2.54 to 2.56 Å, where Ga had 4 Sb at 2.65 Å, and lies 0.3 Å off the site. At a charge of +1, with one unpaired electron and 58% of the atoms' spin on one Rh and one Sb, it has 4 Sb at 2.56 Å, where Ga had 4 Sb at 2.65 Å. At a charge of −1, with three unpaired electrons and 47% of the atoms' spin on one Rh, it has 4 Sb at 2.59 Å, where Ga had 4 Sb at 2.65 Å.", "The defect's own relaxation in HSE06 gained 0.01 eV at +2, 0.01 eV at +1, 0.01 eV at 0, 0.00 eV at −1, 0.01 eV at −2, 0.01 eV at −3 and 0.01 eV at −4.", "At a charge of +1 the defect can capture an electron from the conduction-band bottom, which frees 0.88 eV. The atoms then move, by 7.8 amu^½ Å in mass-weighted distance, and give 0.28 eV to phonons. By the forces that set off that motion, the phonons' mean energy is 14 meV. Any error in HSE06's gap passes into these energies. This isn't the light of a transition within Rh's own d or f shells, which wasn't calculated. This hybrid's light, as it's calculated here, wasn't checked against measurement. In r²SCAN+rVV10 a larger supercell with four k-points makes the relaxation energy 52% lower. If the defect's level is nearly degenerate, those four can hide a real Jahn–Teller distortion, and that cell's value may itself be too low. Neither cell's value is known to be right. This capture's own is the first cell's, so it and the distance, Huang–Rhys factor, barrier and emission that go with it can't be trusted. The zero-phonon line doesn't depend on it.", "Where Rh has a partly filled d or f shell, its levels are less sure, since its starting structures and spins come from semilocal functionals, and a hybrid too can misplace such a shell. No sure result came of the search for a distortion that traps a hole at a charge of 0, so a lower state at a charge of +1 may have been missed."], "on DD-RSH-CAM": ["Our DFT code then relaxed the perfect cell and ten of the defect's structures in DD-RSH-CAM, on the same lattice but without dispersion forces. The perfect cell's atoms moved by up to 0.02 Å, which gained 0.02 eV, and the defect's structures were given the same moves beforehand. The valence-band top and the gap of 1.16 eV are DD-RSH-CAM's by our DFT code for the crystal's own cell, whose atoms were relaxed likewise, but on a k-mesh and with its symmetry kept. That narrowed the gap by 0.01 eV. DD-RSH-CAM's share of exact exchange falls from 100% at short range to 8% at long range, which is the inverse of the crystal's electronic permittivity, and is half way between at 0.4 Å.", "At each structure's end our DFT code searched for a lower electronic state, with the net spin free. The atoms were held in that search, so it can miss a state that is lower only once they have moved. For the states that count it found none more than 0.03 eV lower.", "With r²SCAN+rVV10, VASP also relaxed the states that are stable or nearly so in a larger supercell, of 96 atoms whose images lie 15.0 Å apart, and corrected them likewise. That changed their energies by +0.16 eV at +1, +0.26 eV at 0, +0.05 eV at −1 and +0.04 eV at −2. In that cell they and the perfect crystal were last relaxed with four k-points in place of one, which by itself changed their energies by up to 0.15 eV. DD-RSH-CAM wasn't run in that cell, and its energies at those charges are given the same changes. A still larger cell might move a level by up to as much again, either way. Any other charge takes the change of the nearest one that was repeated.", "As the Fermi level rises through the gap, the defect's charge goes from +1 to 0, then −1, then −2. (+1/0) lies 0.23 eV above the valence-band top and 0.93 eV below the conduction-band bottom. (0/−1) lies 0.35 eV above the valence-band top and 0.81 eV below the conduction-band bottom. (−1/−2) lies 1.14 eV above the valence-band top and 0.02 eV below the conduction-band bottom.", "Counting from the valence-band top, the study from r²SCAN+rVV10's energies, in HSE06's gap of 1.1 eV, has (+1/0) at 0.37 eV; (0/−1) at 0.63 eV. That puts (+1/0) 0.72 eV and (0/−1) 0.47 eV below HSE06's conduction-band bottom.", "At a charge of 0, it has 4 Sb at 2.54 Å, where Ga had 4 Sb at 2.66 Å, and lies 0.3 Å off the site. At a charge of +1, with one unpaired electron and 53% of the atoms' spin on one Rh, it has 4 Sb at 2.55 Å, where Ga had 4 Sb at 2.66 Å. At a charge of −1, with three unpaired electrons and 53% of the atoms' spin on one Rh, it has 4 Sb at 2.60 Å, where Ga had 4 Sb at 2.66 Å. At a charge of −2, with two unpaired electrons and 62% of the atoms' spin on one Rh, it has 4 Sb at 2.57 to 2.60 Å, where Ga had 4 Sb at 2.66 Å.", "The defect's own relaxation in DD-RSH-CAM gained 0.02 eV at +2, 0.01 eV at +1, 0.02 eV at 0, 0.01 eV at −1, 0.02 eV at −2, 0.01 eV at −3 and 0.03 eV at −4.", "At a charge of +1 the defect can capture an electron from the conduction-band bottom, which frees 0.93 eV. The atoms then move, by 8.1 amu^½ Å in mass-weighted distance, and give 0.28 eV to phonons. By the forces that set off that motion, the phonons' mean energy is 13 meV. Any error in DD-RSH-CAM's gap passes into these energies. This isn't the light of a transition within Rh's own d or f shells, which wasn't calculated. This hybrid's light, as it's calculated here, wasn't checked against measurement. In r²SCAN+rVV10 a larger supercell with four k-points makes the relaxation energy 52% lower. If the defect's level is nearly degenerate, those four can hide a real Jahn–Teller distortion, and that cell's value may itself be too low. Neither cell's value is known to be right. This capture's own is the first cell's, so it and the distance, Huang–Rhys factor, barrier and emission that go with it can't be trusted. The zero-phonon line doesn't depend on it.", "Where Rh has a partly filled d or f shell, its levels are less sure, since its starting structures and spins come from semilocal functionals, and a hybrid too can misplace such a shell. That near the conduction-band bottom, and at so high a charge, (−1/−2) may not lie in the gap at all, given the error of the correction for the cell's size. No sure result came of the search for a distortion that traps a hole at a charge of 0, so a lower state at a charge of +1 may have been missed.", "The charge 0 is stable by only 0.06 eV, which is within this method's error, so it may not be stable at all."]}, "run_times": ["HSE06 single point, with a search for lower states, in our DFT code, 2 runs (48 atoms): 156 to 158 s each on 8 vCPUs (AMD EPYC).", "HSE06 relaxation, with a search for lower states, in our DFT code, 12 runs (48 atoms): 437 to 4,614 s each on 8 vCPUs (AMD EPYC, Intel Xeon).", "HSE06 band edges of the host in our DFT code, 2 runs (4 atoms): 12 to 14 s each on 16 vCPUs (Intel Xeon).", "HSE06 relaxation of the host's own cell in our DFT code (4 atoms): 20 s on 8 vCPUs (Intel Xeon).", "DD-RSH-CAM single point, with a search for lower states, in our DFT code, 2 runs (48 atoms): 243 to 342 s each on 8 vCPUs (AMD EPYC, Intel Xeon).", "DD-RSH-CAM relaxation, with a search for lower states, in our DFT code, 12 runs (48 atoms): 171 to 3,011 s each on 8 vCPUs (AMD EPYC, Intel Xeon).", "DD-RSH-CAM band edges of the host in our DFT code, 2 runs (4 atoms): 16 to 21 s each on 16 vCPUs (Intel Xeon).", "DD-RSH-CAM relaxation of the host's own cell in our DFT code (4 atoms): 11 s on 8 vCPUs (AMD EPYC).", "HSE06 single point of a reference in our DFT code, 2 runs (1 to 4 atoms): 16 to 24 s each on 8 vCPUs (AMD EPYC).", "r²SCAN+rVV10 single point, with a search for lower states, in our DFT code, 4 runs (48 atoms): 68 to 199 s each on 8 vCPUs (AMD EPYC, Intel Xeon).", "r²SCAN+rVV10 single point of a reference in our DFT code, 2 runs (1 to 4 atoms): 3 to 4 s each on 8 vCPUs (AMD EPYC).", "G₀W₀ of the host in our DFT code (4 atoms): 13 s on 16 vCPUs (AMD EPYC).", "G₀W₀ of a doped supercell in our DFT code (48 atoms): 55 s on 16 vCPUs (Intel Xeon)."]}